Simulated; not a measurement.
{"material": "Pnma Ni₂Ge(001) on Fm-3m Ca(100)", "family": "joints between two conductors", "design": {"substrate": "Ca", "film": "Ni2Ge", "fit": 1}, "method": "One abrupt interface between two stoichiometric slabs in vacuum, at 0 K, with the film strained to the substrate. Indices are on the axes of each space group's standard setting. Each crystal was relaxed beforehand in r²SCAN+rVV10 in VASP. The learned potential PET-MAD ranked its faces and endings, and with D3 chose the arrangement, and but for magnetic metals and some other magnets set the film's thinning and inner displacements and each slab's far face, which DFT holds as they are. r²SCAN+rVV10 in our DFT code (PAW, 480 eV, dipole correction) relaxed up to 6 Å on each side of the interface, and the same atoms of each slab alone, for up to three pairs of endings. The values are those of the pair with the highest work of separation less the cost of its two cuts, which is the potential's less what the bare slabs gain in DFT.", "check_against_measurements": {"summary": "The works were compared with published values for 30 pairs. The 6 pairs of solid elements, whose values rest on estimated surface energies, were 0.27 J/m² off (root mean square), but the 24 of a metal on a carbide, nitride or boride, mostly measured as liquid drops and then raised by 28% (the median by which the solid metals' calculated surface energies exceed their liquids' measured surface tensions), were 1.3 J/m² too high on average, and their differences hardly beat predicting none (1.15 against 1.26 J/m²). The work functions of 41 faces, nearly all of elements, were 0.31 eV off, and 0.11 eV too low on average. Works between other compounds, and the distance, are unchecked. About a fifth of the library was added after this comparison: most of its magnets, ordered alloys and semimetals, every crystal of over 24 atoms, and those with Pr, Nd or a noble gas.", "properties": {"work of separation": {"bar": "missed, with an error in a change of 1.18 J/m², against a bar of 0.45 and 1.44 for predicting no change", "least_change_taken_as_resolved": "1.45 J/m²"}, "contact potential": {"bar": "missed, with an error in a change of 0.41 eV, against a bar of 0.30 and 0.82 for predicting no change", "least_change_taken_as_resolved": "0.45 eV"}}}, "warnings": ["Nothing tests how far the two crystals would react in time, or whether this interface could be grown. Other faces, endings or oxygen contents can give very different values."], "substrate": {"formula": "Ca", "space_group": "Fm-3m", "lattice_lengths_A": [5.555, 5.555, 5.555], "face": "(100)", "cells_in_the_ending": 1, "outer_planes_before_relaxing": "Ca, Ca at 2.8 Å", "bare_work_function_eV": 2.84}, "film": {"formula": "Ni2Ge", "space_group": "Pnma", "lattice_lengths_A": [5.055, 3.787, 7.165], "face": "(001)", "cells_in_the_ending": 1, "outer_planes_before_relaxing": "Ni, Ni at 0.6 Å, Ge at 1.3 Å, Ni at 1.7 Å", "on_the_relaxed_bare_face": "each element's outermost atom lies at a depth of 0.0 Å for Ni and 0.5 Å for Ge", "note": "The lattice lengths are the unstrained crystal's, and the bare levels the strained film's.", "bare_work_function_eV": 4.89}, "fit": "3 cells of Ni₂Ge(001) on 4 of Ca(100), with [010] along [011], in 61.7 Å² and 92 atoms; the film is strained by +3.7% and +3.6% in the plane and −2.9% along its normal", "values": {"work_of_separation_J_per_m2": 2.72, "shortest_distance_across_A": 2.73, "contact_potential_eV": 2.05}, "standard_errors": {"work_of_separation_J_per_m2": 0.05, "contact_potential_eV": 0.05, "shortest_distance_across_A": 0.03}, "definitions": {"work_of_separation_J_per_m2": "The energy to part the interface into two relaxed slabs, with the film still strained.", "shortest_distance_across_A": "The shortest distance between an atom of the substrate and one of the film.", "contact_potential_eV": "The film's work function less the substrate's, on the bare faces that join.", "standard_errors": "Rough allowances for tied endings, a field in a slab, charge in r²SCAN's bands or a semimetal's gap on the k-mesh. They aren't statistical, and leave out the method's own error."}, "search": ["the learned potential PET-MAD, with D3's dispersion, relaxed 30 placings of 3 pairs of endings, and has a work of separation of 2.77 J/m² for this one", "Ni₂Ge ends, before relaxing and in one cell of its face, in Ni, Ni at 0.6 Å, Ge at 1.3 Å, Ni at 1.7 Å"], "other_endings": ["in the same DFT with Ni₂Ge ending in Ge, Ni at 0.4 Å, Ni at 1.2 Å, Ge at 1.6 Å, which ranks 0.10 J/m² behind: contact potential +1.96 eV and work of separation 2.61 J/m², with a bare work function of 4.80 eV for Ni₂Ge and Ni–Ca nearest across (its joined cell's furthest atom, of Ge, moved 0.89 Å)", "in the same DFT with Ni₂Ge ending in Ni, Ge at 0.4 Å, Ni at 1.1 Å, Ni at 1.7 Å, which ranks 0.28 J/m² behind: contact potential +1.82 eV and work of separation 2.52 J/m², with a bare work function of 4.67 eV for Ni₂Ge and Ni–Ca nearest across (its joined cell's furthest atom, of Ni, moved 0.74 Å)", "another pair of endings ties with the first, in this ranking or in the potential's alone, so its values could have come first"], "bonding": "shortest distance across 2.73 Å (Ni–Ca, the film's atom first); contacts within 1.17 times their covalent radii and 0.7 Å of both atoms' shortest: Ni–Ca 27.5 per nm² at 2.73–3.39 Å, Ge–Ca 6.5 per nm² at 2.82–3.30 Å", "structure": {"cell_A": [[3.928, 0.0, 0.0], [0.0, 15.712, 0.0], [0.0, 0.0, 40.32]], "symbols": "Ca Ca Ca Ca Ca Ca Ca Ca Ca Ca Ca Ca Ca Ca Ca Ca Ca Ca Ca Ca Ge Ni Ni Ge Ni Ni Ge Ni Ni Ge Ni Ni Ge Ni Ni Ge Ni Ni Ge Ni Ni Ge Ni Ni Ge Ni Ni Ge Ni Ni Ge Ni Ni Ge Ni Ni Ge Ni Ni Ge Ni Ni Ge Ni Ni Ge Ni Ni Ge Ni Ni Ge Ni Ni Ge Ni Ni Ge Ni Ni Ge Ni Ni Ge Ni Ni Ge Ni Ni Ge Ni Ni", "substrate_atoms": 20, "positions_from_the_learned_potential_A": [[3.93, 15.7, 7.38], [1.96, 1.96, 10.06], [0.0, 0.0, 12.82], [1.97, 1.99, 15.72], [0.02, 15.66, 18.54], [3.93, 3.92, 7.38], [1.96, 5.89, 10.06], [-0.0, 3.93, 12.82], [1.96, 5.89, 15.5], [0.01, 4.36, 18.59], [3.93, 7.85, 7.38], [1.96, 9.82, 10.06], [-0.0, 7.86, 12.82], [1.96, 9.83, 15.44], [3.92, 7.89, 18.15], [3.93, 11.78, 7.38], [1.96, 13.74, 10.06], [-0.0, 11.78, 12.82], [1.97, 13.73, 15.6], [0.01, 11.49, 18.4], [0.01, 10.78, 32.94], [0.01, 8.38, 32.5], [1.97, 10.05, 31.85], [1.97, 7.65, 31.56], [0.01, 11.72, 30.75], [0.01, 9.14, 30.15], [1.97, 10.47, 29.54], [1.97, 7.59, 29.2], [0.01, 11.04, 28.33], [0.01, 8.12, 27.98], [1.97, 9.48, 27.35], [1.97, 6.86, 26.69], [0.01, 10.74, 26.06], [0.01, 8.41, 25.69], [1.97, 10.26, 24.82], [1.98, 7.89, 24.52], [0.02, 11.71, 23.74], [0.02, 9.11, 23.25], [1.98, 10.5, 22.46], [1.98, 7.6, 22.25], [0.02, 10.68, 21.19], [0.02, 8.1, 20.98], [1.98, 9.33, 20.24], [1.97, 6.6, 20.01], [0.01, 5.54, 32.94], [0.01, 3.15, 32.5], [1.97, 4.81, 31.85], [1.97, 2.41, 31.56], [0.01, 6.48, 30.75], [0.01, 3.91, 30.15], [1.97, 5.23, 29.54], [1.97, 2.35, 29.2], [0.01, 5.8, 28.33], [0.01, 2.89, 27.98], [1.97, 4.24, 27.35], [1.97, 1.63, 26.69], [0.01, 5.51, 26.06], [0.01, 3.18, 25.69], [1.97, 4.94, 24.88], [1.97, 2.61, 24.53], [0.02, 6.49, 23.83], [0.01, 3.82, 23.16], [1.97, 5.28, 22.59], [1.97, 2.17, 22.32], [0.01, 5.69, 21.28], [0.01, 2.65, 20.94], [1.97, 4.06, 20.64], [1.98, 1.48, 20.02], [0.01, 0.3, 32.94], [0.01, 13.62, 32.5], [1.97, 15.29, 31.85], [1.97, 12.88, 31.56], [0.01, 1.24, 30.75], [0.01, 14.38, 30.15], [1.97, 15.7, 29.54], [1.97, 12.83, 29.2], [0.01, 0.57, 28.33], [0.01, 13.36, 27.98], [1.97, 14.72, 27.35], [1.97, 12.1, 26.69], [0.01, 0.27, 26.06], [0.01, 13.65, 25.69], [1.97, 15.41, 24.88], [1.98, 13.03, 24.59], [0.01, 1.21, 23.83], [0.02, 14.32, 23.28], [1.99, 15.58, 22.56], [1.99, 12.96, 22.36], [0.02, 0.32, 21.33], [0.02, 13.27, 20.89], [1.98, 14.59, 20.41], [1.98, 11.89, 20.28]], "relaxed_positions_A": [[3.93, 15.7, 7.38], [1.96, 1.96, 10.06], [0.0, 0.0, 12.82], [1.97, 1.99, 15.73], [0.01, 15.64, 18.57], [3.93, 3.92, 7.38], [1.96, 5.89, 10.06], [0.0, 3.93, 12.82], [1.97, 5.89, 15.48], [0.01, 4.35, 18.55], [3.93, 7.85, 7.38], [1.96, 9.82, 10.06], [0.0, 7.86, 12.82], [1.97, 9.82, 15.44], [3.93, 7.88, 18.2], [3.93, 11.78, 7.38], [1.96, 13.74, 10.06], [0.0, 11.78, 12.82], [1.97, 13.73, 15.6], [0.01, 11.46, 18.4], [0.01, 10.71, 32.94], [0.01, 8.32, 32.5], [1.97, 9.98, 31.85], [1.98, 7.58, 31.56], [0.01, 11.65, 30.74], [0.02, 9.08, 30.15], [1.98, 10.4, 29.54], [1.98, 7.52, 29.2], [0.01, 10.97, 28.33], [0.01, 8.06, 27.98], [1.98, 9.42, 27.34], [1.98, 6.8, 26.69], [0.01, 10.68, 26.05], [0.01, 8.35, 25.68], [1.98, 10.19, 24.83], [1.98, 7.81, 24.55], [0.01, 11.69, 23.79], [0.01, 9.11, 23.27], [1.98, 10.47, 22.5], [1.98, 7.69, 22.29], [0.01, 10.75, 21.24], [0.01, 8.11, 21.01], [1.98, 9.36, 20.28], [1.97, 6.64, 20.09], [0.01, 5.47, 32.94], [0.01, 3.08, 32.5], [1.97, 4.75, 31.85], [1.98, 2.34, 31.56], [0.01, 6.42, 30.74], [0.02, 3.84, 30.15], [1.98, 5.16, 29.54], [1.98, 2.29, 29.2], [0.01, 5.74, 28.33], [0.01, 2.82, 27.98], [1.98, 4.18, 27.34], [1.98, 1.56, 26.69], [0.01, 5.44, 26.05], [0.01, 3.11, 25.68], [1.98, 4.92, 24.84], [1.98, 2.57, 24.55], [0.01, 6.46, 23.82], [0.01, 3.83, 23.18], [1.97, 5.32, 22.56], [1.97, 2.25, 22.33], [0.01, 5.63, 21.22], [0.01, 2.68, 20.94], [1.97, 4.07, 20.61], [1.98, 1.47, 20.07], [0.01, 0.24, 32.94], [0.01, 13.56, 32.5], [1.97, 15.22, 31.85], [1.98, 12.82, 31.56], [0.01, 1.18, 30.74], [0.02, 14.32, 30.15], [1.98, 15.64, 29.54], [1.98, 12.76, 29.2], [0.01, 0.5, 28.33], [0.01, 13.3, 27.98], [1.98, 14.65, 27.34], [1.98, 12.04, 26.69], [0.01, 0.2, 26.05], [0.01, 13.59, 25.68], [1.98, 15.35, 24.87], [1.98, 12.98, 24.57], [0.01, 1.2, 23.85], [0.01, 14.3, 23.26], [1.98, 15.62, 22.58], [1.98, 12.93, 22.35], [0.01, 0.34, 21.33], [0.01, 13.29, 20.88], [1.98, 14.62, 20.46], [1.98, 11.91, 20.25]], "largest_force_eV_per_A": 0.015}, "run_times": ["structure search with the learned potential PET-MAD and D3 (92 atoms): 208 s on 16 vCPUs (AMD EPYC).", "r²SCAN+rVV10 relaxation of a slab in our DFT code, 6 runs (72 to 92 atoms): 116 to 414 s each on 16 vCPUs (AMD EPYC, Intel Xeon).", "r²SCAN+rVV10 single point of a slab in our DFT code, 6 runs (72 to 92 atoms): 79 to 261 s each on 16 vCPUs (AMD EPYC).", "r²SCAN+rVV10 relaxation of a slab in our DFT code (20 atoms): 30 s on 16 vCPUs (AMD EPYC).", "r²SCAN+rVV10 single point of a slab in our DFT code (20 atoms): 33 s on 16 vCPUs (AMD EPYC)."]}